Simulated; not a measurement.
{"formula": "La4GeSiN", "space_group": "Cmcm", "property": "Bader charges", "method": {"name": "r²SCAN, with Bader's analysis of the density", "program": "our DFT code", "known_error": "In our tests on over 100 crystals, our DFT code's and VASP's mean charges of an element differed by 0.01 e in the median, and by about 0.3 e at most, in perchlorates, where our DFT code's match a calculation with all the electrons."}, "notes": ["Sites are numbered by element in the order of the structure's list, and are given only where an element's atoms differ by 0.05 e or more.", "A Bader charge is not an oxidation state: in a salt it's usually smaller, and in an alloy it also counts how the atoms share the space.", "Our own script averages the atoms' charges, and gives any maximum of the density on a bond between two like atoms of a non-metal or metalloid to those atoms.", "Electrons between the atoms, as in an electride, count as an atom's unless the density has a maximum there."], "caution": "The crystal's structure or ground state is in some doubt; see the notes after the results.", "structure": {"cell": {"a": 6.875, "b": 16.37, "c": 6.882}, "sites": [["La", "4c", 0, 0.0703, 0.25], ["La", "4c", 0, 0.4229, 0.25], ["La", "8d", 0.25, 0.25, 0], ["Ge", "4c", 0, 0.6142, 0.25], ["Si", "4c", 0, 0.8866, 0.25], ["N", "4c", 0, 0.2712, 0.25]], "relaxed_in": "r²SCAN", "starting_structure": "a calculated one from the Alexandria database"}, "values": {"mean_charges_e": {"La": 1.46, "Ge": -2.01, "Si": -2.03, "N": -1.79}, "charges_of_unlike_sites_e": {"La1": 1.38, "La2": 1.57, "La3": 1.44}, "mean_basin_volumes_Å3": {"La": 24.6, "Ge": 40.6, "Si": 40.0, "N": 14.8}}, "ground_state": {"method": "r²SCAN", "program": "our DFT code", "energy_above_hull_meV_per_atom": 62, "magnetic_order": "ferromagnetic", "kind_of_order_is_decided_in_this_method": false}, "notes_on_the_results": {"notes": ["The remaining notes are on the crystal's structure and ground state.", "The magnetic order is undecided, since a rougher run with opposed spins, which are slight within the atomic spheres, ended near or below parallel spins and wasn't followed up. DFT often gives a metal weak moments that the real one lacks, so this one's may not be real."]}, "run_times": {"this_property": ["Our DFT code, r²SCAN single point with Bader charges (14 atoms, 216 k-points, spin-polarised): 41 s on 16 vCPUs (AMD EPYC)."]}}